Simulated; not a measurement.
{"series": "Capture at the levels of O_P–Zn_Ga in zinc-blende GaP", "what_changes": "the charge", "about": "These values are gathered from the members' own records, and the series may have further members that aren't given here. A pair of members is compared in the methods that have both. The methods disagree on it if two put it in opposite orders, each by more than any stated margin, and it's otherwise too close to tell if one is within that margin. Signs are counted likewise. A percentage is null where the mean size is within the margin. Agreement between methods doesn't show that they're right.", "quantities": [{"quantity": "the level above the valence band, in eV", "methods_and_checks": ["DFT, in supercells of 120 to 224 sites, with the screened hybrid HSE06, r²SCAN with 1/ε∞ of exact exchange (DD-r²SCAN), the middle-range hybrid HISS and plain r²SCAN. Each has its own band edges and its own curves, along the line between the two charges' minima. A small v is a vacancy. HSE06's levels passed their lab check, missing 55 measured ones, mostly in Si, Ge and GaN, by 0.13 eV on average (10% of the gap), while HISS's and r²SCAN's failed it. HSE06's differences within a host missed by 0.14 eV, nearly their own mean size, its only three in oxides were about 0.4 eV too shallow, and no gate oxide or silicon nitride was checked."], "members": [{"member": "(0/-1)", "note": "-1 is never the stable charge. Its own record has further notes.", "HSE06": 2.01, "DD-r²SCAN": 1.97, "HISS": 2.27, "r²SCAN": 1.66}, {"member": "(-1/-2)", "note": "-1 is never the stable charge. Its own record has further notes.", "HSE06": 1.91, "DD-r²SCAN": 1.94, "HISS": 2.21, "r²SCAN": 1.61}], "agreement": {"margin": 0.03, "all methods": {"on_each_member's_sign": {"disagree": 0}, "on_each_pair's_order": {"agree": 0, "disagree": 0}}, "DD-r²SCAN against HSE06": {"on_each_member's_sign": {"disagree": 0}, "on_each_pair's_order": {"agree": 0, "disagree": 0}, "mean_difference": -0.005, "mean_absolute_difference_as_percent_of_the_mean_size": 1.8, "mean_absolute_difference_in_changes_between_members_as_percent_of_their_mean_size": 70.0}, "HISS against HSE06": {"on_each_member's_sign": {"disagree": 0}, "on_each_pair's_order": {"disagree": 0}, "mean_difference": 0.28, "mean_absolute_difference_as_percent_of_the_mean_size": 14.3, "mean_absolute_difference_in_changes_between_members_as_percent_of_their_mean_size": 40.0}, "r²SCAN against HSE06": {"on_each_member's_sign": {"disagree": 0}, "on_each_pair's_order": {"disagree": 0}, "mean_difference": -0.325, "mean_absolute_difference_as_percent_of_the_mean_size": 16.6, "mean_absolute_difference_in_changes_between_members_as_percent_of_their_mean_size": 50.0}}}, {"quantity": "the mean of the two charges' relaxation energies, in eV", "methods_and_checks": ["DFT, in supercells of 120 to 224 sites, with the screened hybrid HSE06, r²SCAN with 1/ε∞ of exact exchange (DD-r²SCAN), the middle-range hybrid HISS and plain r²SCAN. Each has its own band edges and its own curves, along the line between the two charges' minima. A small v is a vacancy. These missed their lab check: 20 in HSE06, mostly in GaN, were too large by 0.17 eV on average (53% of their mean), as an offset and not a factor, though changes within a host were good to 28%."], "members": [{"member": "(0/-1)", "note": "-1 is never the stable charge. Its own record has further notes. HISS's rests on an extended curve.", "HSE06": 0.42, "DD-r²SCAN": 0.46, "HISS": 0.53, "r²SCAN": 0.38}, {"member": "(-1/-2)", "note": "-1 is never the stable charge. Its own record has further notes.", "HSE06": 0.82, "DD-r²SCAN": 0.84, "HISS": 0.98, "r²SCAN": 0.74}], "agreement": {"margin": 0.03, "all methods": {"on_each_member's_sign": {"disagree": 0}, "on_each_pair's_order": {"disagree": 0}}, "DD-r²SCAN against HSE06": {"on_each_member's_sign": {"disagree": 0}, "on_each_pair's_order": {"disagree": 0}, "mean_difference": 0.03, "mean_absolute_difference_as_percent_of_the_mean_size": 4.8, "mean_absolute_difference_in_changes_between_members_as_percent_of_their_mean_size": 5.0}, "HISS against HSE06": {"on_each_member's_sign": {"disagree": 0}, "on_each_pair's_order": {"disagree": 0}, "mean_difference": 0.135, "mean_absolute_difference_as_percent_of_the_mean_size": 21.8, "mean_absolute_difference_in_changes_between_members_as_percent_of_their_mean_size": 12.5}, "r²SCAN against HSE06": {"on_each_member's_sign": {"disagree": 0}, "on_each_pair's_order": {"disagree": 0}, "mean_difference": -0.06, "mean_absolute_difference_as_percent_of_the_mean_size": 9.7, "mean_absolute_difference_in_changes_between_members_as_percent_of_their_mean_size": 10.0}}}, {"quantity": "the classical barrier to capturing an electron, in eV, where the level is in the gap and the curves give one under 2.5", "methods_and_checks": ["DFT, in supercells of 120 to 224 sites, with the screened hybrid HSE06, r²SCAN with 1/ε∞ of exact exchange (DD-r²SCAN), the middle-range hybrid HISS and plain r²SCAN. Each has its own band edges and its own curves, along the line between the two charges' minima. A small v is a vacancy. These missed their lab check: half of 16 in HSE06 were 0.12 to 2.3 eV where the measured activation energy is under 0.09, so a high one doesn't show that the real capture is slow."], "members": [{"member": "(0/-1)", "note": "-1 is never the stable charge. Its own record has further notes. HISS's and r²SCAN's rest on an extended curve.", "HISS": 0.01, "r²SCAN": 0.08}, {"member": "(-1/-2)", "note": "-1 is never the stable charge. Its own record has further notes.", "HSE06": 0.03, "DD-r²SCAN": 0.01, "r²SCAN": 0.09}]}]}